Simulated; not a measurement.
{"formula": "Y2O3", "space_group": "Ia-3", "property": "phonon spectrum", "method": {"name": "harmonic phonons by finite displacements in r²SCAN", "program": "Our DFT code for the forces and phonopy 4.13 for the interpolation, with our own scripts for the force constants and sums", "known_error": "In our tests of r²SCAN on insulators without moments, the highest optical frequency at Γ, without any longitudinal shift, was typically 1.3% from the measured one (91 crystals) and the entropy at 298 K 1.2% (62), with nine in ten within about 6 and 4%, but one soft polar mode was 30% too low."}, "notes": ["The force constants are from frozen waves at 3 distinct wavevectors, on a superlattice that is at least 18 Å across.", "The LO–TO splitting is from Born charges and ε∞ found by perturbation theory in our DFT code with r²SCAN.", "The optical frequencies at Γ are without the shift of the longitudinal modes.", "The sums over the modes are given whether or not the crystal survives to each temperature, and leave out anharmonicity and thermal expansion.", "An instability between the calculated wavevectors could be missed, as could a weak one to a uniform strain.", "The Debye temperature is that of a Debye spectrum with the same mean frequency, and can lie far from the usual one, which rests on the sound waves.", "The dispersion's lines are in the reciprocal axes of the conventional cell, and run from Γ up to the wave that doubles the primitive cell. A point with * is interpolated, which is least sure for the lowest branches, and can make a real mode imaginary. At ζ = 0 the longitudinal modes have their shift for that direction. Only the lowest and the highest modes are listed, and … stands for the rest.", "The remaining notes are on the crystal's structure and ground state.", "The gap in r²SCAN is typically 20 to 30% too narrow, by our tests."], "caution": "The crystal's structure or ground state is in some doubt; see the notes after the results.", "values": {"has_imaginary_modes": false, "highest_frequency_cm-1": 620, "optical_frequencies_at_gamma_cm-1": [111, 118, 118, 118, 129, 129, 129, 129, 129, 136, 136, 136, 154, 154, 154, 158, 168, 168, 168, 178, 178, 178, 181, 181, 181, 193, 193, 193, 194, 194, 229, 233, 233, 233, 237, 237, 237, 238, 238, 241, 241, 241, 291, 291, 291, 297, 297, 297, 308, 313, 313, 313, 316, 316, 316, 319, 319, 319, 326, 326, 326, 326, 326, 346, 346, 346, 347, 347, 347, 353, 353, 356, 360, 360, 360, 375, 375, 375, 378, 378, 390, 390, 394, 394, 394, 408, 408, 408, 421, 432, 432, 432, 436, 451, 451, 451, 462, 462, 462, 478, 478, 478, 511, 529, 529, 529, 556, 556, 556, 562, 568, 568, 584, 584, 592, 592, 592], "highest_longitudinal_frequency_at_gamma_cm-1": 620, "frequencies_at_zone_boundary_cm-1": {"N": [71, 71, 86, 86, 104, 104, 122, 122, 124, 124, 130, 130, 137, 137, 142, 142, 154, 154, 159, 159, 162, 162, 165, 165, 173, 173, 177, 177, 189, 189, 195, 195, 214, 214, 224, 224, 230, 230, 250, 250, 256, 256, 267, 267, 269, 269, 275, 275, 288, 288, 297, 297, 301, 301, 306, 306, 309, 309, 319, 319, 324, 324, 328, 328, 335, 335, 344, 344, 350, 350, 354, 354, 357, 357, 368, 368, 371, 371, 375, 375, 383, 383, 388, 388, 394, 394, 400, 400, 403, 403, 412, 412, 436, 436, 448, 448, 456, 456, 460, 460, 472, 472, 474, 474, 521, 521, 533, 533, 548, 548, 561, 561, 570, 570, 576, 576, 595, 595, 608, 608], "H": [99, 99, 101, 101, 101, 112, 112, 112, 113, 118, 122, 122, 123, 123, 123, 141, 141, 141, 142, 142, 174, 174, 174, 181, 187, 187, 187, 194, 194, 194, 197, 197, 197, 211, 230, 230, 230, 237, 237, 237, 256, 256, 261, 261, 271, 274, 274, 274, 280, 286, 286, 290, 290, 290, 306, 306, 306, 313, 313, 313, 325, 325, 325, 325, 325, 336, 336, 344, 344, 344, 356, 356, 356, 367, 369, 369, 372, 372, 372, 379, 386, 386, 386, 390, 390, 390, 405, 405, 405, 421, 421, 421, 423, 434, 443, 443, 463, 463, 463, 470, 470, 470, 473, 473, 514, 514, 514, 553, 554, 554, 554, 562, 562, 562, 587, 587, 587, 610, 610, 610]}, "dispersion_cm-1": {"(ζ, 0, 0)": {"ζ = 0": [0, 0, 0, 111, 118, 118, 119, 129, 129, 129, 129, 129, 136, 136, 136, 154, 154, 154, 158, 168, 168, 169, 178, 178, 179, 181, 181, 181, 193, 193, 193, "…", 562, 568, 568, 584, 584, 592, 592, 592, 620], "ζ = 1/2*": [58, 59, 103, 105, 108, 113, 114, 115, 121, 124, 126, 128, 131, 135, 136, "…", 586, 588, 600, 604, 615], "ζ = 1": [99, 99, 101, 101, 101, 112, 112, 112, 113, 118, 122, 122, 123, 123, 123, 141, 141, 141, 142, 142, 174, 174, 174, 181, 187, 187, 187, 194, 194, 194, 197, 197, 197, 211, "…", 553, 554, 554, 554, 562, 562, 562, 587, 587, 587, 610, 610, 610]}, "(ζ, ζ, 0)": {"ζ = 0": [0, 0, 0, 111, 118, 118, 119, 129, 129, 129, 129, 129, 136, 136, 136, 154, 154, 154, 158, 168, 168, 169, 178, 178, 179, 181, 181, 181, 193, 193, 193, "…", 562, 568, 568, 584, 584, 592, 592, 592, 620], "ζ = 1/4*": [37, 42, 74, 99, 110, 112, 117, 123, 124, 127, 133, 135, 139, 140, 142, "…", 581, 593, 596, 599, 617], "ζ = 1/2": [71, 71, 86, 86, 104, 104, 122, 122, 124, 124, 130, 130, 137, 137, 142, 142, 154, 154, 159, 159, 162, 162, 165, 165, 173, 173, 177, 177, 189, 189, "…", 561, 561, 570, 570, 576, 576, 595, 595, 608, 608]}, "(ζ, ζ, ζ)": {"ζ = 0": [0, 0, 0, 111, 118, 118, 119, 129, 129, 129, 129, 129, 136, 136, 136, 154, 154, 154, 158, 168, 168, 169, 178, 178, 179, 181, 181, 181, 193, 193, 193, "…", 562, 568, 568, 584, 584, 592, 592, 592, 620], "ζ = 1/2*": [84, 84, 84, 84, 86, 86, 86, 86, 139, 139, 139, 139, 150, 150, 150, 150, 155, 155, 155, 155, 167, 167, 167, 167, 181, 181, 181, 181, 192, 192, 192, 192, 197, 197, 197, 197, 248, 248, 248, 248, 261, 261, 261, 261, 271, 271, 271, 271, 297, 297, 297, 297, 300, 300, 300, 300, 321, 321, 321, 321, "…", 474, 474, 474, 474, 528, 528, 528, 528, 556, 556, 556, 556, 572, 572, 572, 572, 601, 601, 601, 601], "ζ = 1": [99, 99, 101, 101, 101, 112, 112, 112, 113, 118, 122, 122, 123, 123, 123, 141, 141, 141, 142, 142, 174, 174, 174, 181, 187, 187, 187, 194, 194, 194, 197, 197, 197, 211, "…", 553, 554, 554, 554, 562, 562, 562, 587, 587, 587, 610, 610, 610]}}, "density_of_states": {"bin_width_cm-1": 40, "percent_of_modes": [0, 1, 5, 10, 9, 6, 8, 11, 11, 11, 6, 8, 1, 5, 6, 2]}, "mean_frequency_cm-1": 321, "mean_frequency_by_element_cm-1": {"Y": 199, "O": 402}, "debye_temperature_of_the_mean_frequency_K": 615, "widest_gap_cm-1": 33, "branch_groups": [{"branches": 104, "range_cm-1": [0, 478], "kinetic_energy_percent": {"O": 55, "Y": 45}}, {"branches": 16, "range_cm-1": [511, 620], "kinetic_energy_percent": {"O": 95}}], "zero_point_energy_meV_per_atom": 59.6, "vibrational_free_energy_meV_per_atom": {"50 K": 60, "100 K": 58, "200 K": 50, "298 K": 33, "600 K": -55, "1000 K": -228}, "vibrational_entropy_J_per_K_mol_atoms": {"50 K": 0.9, "100 K": 4.1, "200 K": 12.4, "298 K": 19.7, "600 K": 35.2, "1000 K": 47.5}, "isochoric_heat_capacity_J_per_K_mol_atoms": {"50 K": 2.3, "100 K": 7.8, "200 K": 16.2, "298 K": 20.1, "600 K": 23.6, "1000 K": 24.4}, "isochoric_specific_heat_at_298_K_J_per_g_K": 0.445, "mean_on_site_force_constant_N_per_m": {"Y": 248, "O": 164}, "rms_displacement_along_one_axis_at_298_K_Å": {"Y": 0.063, "O": 0.075}, "rms_displacement_along_one_axis_at_0_K_Å": {"Y": 0.034, "O": 0.054}}, "measured": ["The measured heat capacity is 20.5 J/(K·mol of atoms), at 298 K (quoted by the CRC Handbook of Chemistry and Physics, 2000).", "The measured standard entropy is 19.82 J/(K·mol of atoms), at 298 K (quoted by the CRC Handbook of Chemistry and Physics, 2000).", "The measured highest Raman-active phonon that isn't an LO mode is 592 cm⁻¹, at room temperature, by Raman scattering, on a powder (Abrashev et al., Journal of Applied Physics, 2014).", "A measured heat capacity is at constant pressure, and so tends to lie above one at constant volume. It also includes any share of the spins and of the conduction electrons.", "A measured entropy includes any share of the spins and of the conduction electrons, and what expansion adds, which a value at a fixed volume leaves out.", "A measured frequency includes anharmonicity, which a harmonic one leaves out, and a mode that the measurement doesn't see can lie higher.", "Measured: Debye temperature 460 K (bixbyite).", "Measured: Debye temperature 465 K (cubic, single crystal).", "Measured: heat capacity 99.27 J/(mol K).", "Measured: heat capacity 103.1 J/(mol K).", "Measured: standard entropy 99 J/(mol K), or 19.8 J/(K·mol of atoms) (cubic, 298 K).", "Measured: standard entropy 99 J/(mol K) (cubic, 298 K)."], "structure": {"cell": {"a": 10.61}, "sites": [["Y", "8a", 0, 0, 0], ["Y", "24d", 0.2825, 0, 0.25], ["O", "48e", 0.0983, 0.1408, 0.6299]], "relaxed_in": "r²SCAN", "starting_structure": "a measured one from the Crystallography Open Database"}, "ground_state": {"method": "r²SCAN", "program": "our DFT code", "energy_above_hull_meV_per_atom": 0, "magnetic_order": "none"}, "notes_on_the_results": {"notes": ["The zone's boundary is listed only where a wave doubles the cell. The softest mode there has 83% of its kinetic energy on Y and 17% on O, and moves the atoms mostly across the wavevector. Y moves furthest.", "The remaining notes are on the crystal's structure and ground state.", "Only estimates put some other structures of this formula higher, so one may still be lower. They rest partly on a stored DFT result in ABINIT's r²SCAN, shifted by a fit to the scale of our DFT code's r²SCAN, and partly on structures that a learned potential relaxed, and DFT didn't."]}, "run_times": {"this_property": ["Our DFT code, r²SCAN single point (40 atoms, 32 k-points): 38 s on 4 vCPUs (AMD EPYC).", "Our DFT code, r²SCAN single point, 48 runs: from 18 s (40 atoms, 32 k-points) to 2.4 min (80 atoms, 16 k-points) on 16 vCPUs, summing to 43 min.", "Our DFT code, r²SCAN DFPT permittivity and Born charges with their ground state (40 atoms, 3×3×3 k-mesh): 63 s on 16 vCPUs (AMD EPYC).", "phonopy, phonon spectrum and thermal properties from given force constants (40 atoms): 6 s on 4 vCPUs (AMD EPYC).", "phonopy, phonon density of states from given force constants (40 atoms): 3 s on 4 vCPUs (AMD EPYC).", "phonopy, phonon dispersion from given force constants (40 atoms): 2 s on 4 vCPUs (AMD EPYC).", "Together these used 12 vCPU-hours."]}}